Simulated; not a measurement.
{"material": "amorphous ZrSiO₄", "defect": "As in place of Si", "method": "These results are calculated by density functional theory, in the hybrid HSE06 unless a key names another functional. The film is modelled by 6 periodic cells, with no surface, which were chosen from 8 for a low energy, a wide gap and few dangling bonds. First the learned potential PET-MAD-S 1.6 quenched them from the melt at about 70 K/ps, with springs to keep hot anions from pairing. r²SCAN then aged each by keeping whichever of over 100 local disturbances lowered it, and r²SCAN+rVV10 relaxed it to zero stress. Plain r²SCAN then relaxed its atoms once more. Each site is a random Si atom of a cell. The film only relaxes about the defect, and isn't melted or annealed with it, so an impurity that was there during growth may be bonded otherwise. Our plane-wave PAW DFT code relaxed each charge at fixed volume and spin, first in r²SCAN (500 eV) from distorted starts and from the neighbouring charges' structures, and then in HSE06 (450 eV) from the best of those, at Γ. Spin–orbit coupling and zero-point motion are left out. Charged cells have Kumagai and Oba's correction, and vertical levels that of Gake et al., both in our own code, with the film's dielectric constants from perturbation theory in r²SCAN, at Γ in one to three of its cells.", "known_error": "In our tests, mostly on vacancies, H and main-group guests in oxides and nitrides, a site's thermodynamic level in HSE06 moved by 0.05 eV in VASP at the same structures (root mean square), by 0.2 in a cell four times as large, and by 0.2 with 60% more starts, which moved a mean of six sites by 0.1. Most hardly moved, and a few by 1 eV or more. Those starts moved HSE06's vertical levels by 0.4 eV, and formation energies in both HSE06 and r²SCAN by 0.2, apart from two sites in Si₃N₄. Where we compared them, HSE06's gaps of such cells lay from about 1.5 eV under measured ones (SiO₂ and AlN) to about 1 over (Nb₂O₅), so whether a level near an edge is in a real film's gap isn't settled.", "check_against_measurements": "In HSE06, eleven vertical levels in amorphous oxides were 0.9 eV from measured absorption, photoemission and detrapping energies (root mean square), which misses our bar of 0.6, though an absorption also has the attraction that these leave out. The error in a change was 1.2 eV, against 2.1 for predicting none. HSE06's thermodynamic levels in two silicate glasses failed against redox potentials in melts: under 80% of pairs were in order, and changes were worse than predicting none. A melt compensates each charge and these cells don't, and the errors follow the defect's charge, by about 1 eV for each unit.", "definitions": "A level is the Fermi level at which two relaxed charges are equal in energy, whatever barrier lies between them. A vertical level keeps the atoms of its first charge, and has no attraction between electron and hole. Each method's edges are its own highest filled and lowest empty levels of the same cell with nothing added. They can be tail states, and they and the film's own traps can lie on the miscoordinated atoms that a fast quench leaves. U is the level at which a charge gains an electron less that at which it loses one. It is given only at sites where every carrier is on or beside the defect, and the spin on the As changes in both steps with no bond between anions made or broken, so its mean needn't be the difference of the mean levels. A carrier counts as spread if under about half of it lies in a sphere of 15 atoms' volume. So small a cell can't hold a shallow, hydrogen-like state. A state with no unpaired electron is spin-restricted. Each method has its own state of each charge, which is the lowest that it found, except that one with a spread carrier has to be 0.7 eV lower to count, and one with a carrier trapped elsewhere 0.5 eV. Charges that weren't tried can be lower, as the film itself can trap further carriers. A bond is any contact within 0.45 Å of the covalent radii's sum that no third atom bridges at over 80°. Formation energies have the Fermi level at the method's own valence edge, and exchange atoms with black As and Si. They leave out what the glass itself gained, where undoing the defect shows a gain. If the As held all the change, its formal valence would be the charge plus 4. An atom's spin or share is that in its Voronoi cell.", "charges_tried": ["+1", "0", "−1"], "site": "5 of 6", "place_angstrom": [10.16, 2.16, 5.12], "bonds_of_the_Si_that_was_there_in_r2scan": "O at 1.60, O at 1.61, O at 1.64, O at 1.64 Å", "the_host_cells_atoms_by_number_of_bonds_in_r2scan": {"O": {"2": 34, "3": 36, "4": 2}, "Si": {"4": 16, "5": 2}, "Zr": {"5": 5, "6": 8, "7": 3, "8": 2}}, "structure_before_relaxing_made_from_the_r2scan_host": {"lattice_angstrom": [[11.803, -0.205, 0.02], [-0.202, 11.29, 0.054], [0.018, 0.055, 11.088]], "positions_angstrom": {"O1": [4.84, 5.66, 4.87], "O2": [3.04, 10.7, 7.77], "O3": [6.92, 8.67, 2.44], "O4": [7.75, 3.06, 1.81], "O5": [8.9, 2.7, 4.24], "O6": [6.62, 10.91, 5.34], "O7": [11.42, 4.5, 10.16], "O8": [1.6, 6.0, 0.35], "O9": [10.36, 0.57, 4.8], "O10": [9.71, 6.46, 0.41], "O11": [6.8, 9.79, 11.01], "O12": [1.65, 3.48, 7.23], "O13": [2.8, 0.0, 2.19], "O14": [5.56, 0.78, 7.35], "O15": [2.53, 6.04, 6.78], "O16": [4.6, 2.65, 2.06], "O17": [0.1, 8.46, 0.09], "O18": [9.66, 9.51, 0.78], "O19": [3.45, 1.85, 8.62], "O20": [-0.08, 5.3, 6.83], "O21": [6.94, 4.26, 6.98], "O22": [9.38, 7.53, 2.69], "O23": [0.31, 4.27, 1.89], "O24": [11.56, 6.36, 2.24], "O25": [3.39, 4.48, 8.83], "O26": [10.3, 9.24, 7.21], "O27": [2.0, 6.81, 2.85], "O28": [7.68, 6.57, 7.93], "O29": [9.44, 4.84, 2.73], "O30": [5.14, 10.77, 2.9], "O31": [6.4, 9.01, 8.49], "O32": [1.45, 2.07, 1.13], "O33": [4.17, 3.37, 6.58], "O34": [1.29, 8.64, 7.42], "O35": [7.67, 7.07, 4.68], "O36": [1.55, 6.72, 8.95], "O37": [10.91, 10.2, 9.64], "O38": [3.96, 11.21, 5.28], "O39": [0.97, 7.35, 5.25], "O40": [2.26, 9.11, 3.93], "O41": [5.67, 1.91, 4.82], "O42": [4.54, 7.78, 3.48], "O43": [0.74, 11.01, 5.52], "O44": [7.66, 1.37, 10.82], "O45": [4.85, 11.05, 9.63], "O46": [0.52, 0.98, 3.12], "O47": [11.47, 2.11, 9.38], "O48": [3.8, 9.2, 0.56], "O49": [2.64, 4.49, 2.29], "O50": [7.05, 4.51, 3.92], "O51": [8.62, 11.03, 8.54], "O52": [10.36, 7.45, 4.99], "O53": [7.32, 6.33, 1.58], "O54": [0.27, 10.95, 0.82], "O55": [6.78, 4.69, 9.61], "O56": [3.39, 8.17, 6.28], "O57": [9.96, 2.01, 0.9], "O58": [9.12, 4.36, 8.5], "O59": [11.32, 9.68, 3.53], "O60": [10.05, 2.44, 6.69], "O61": [8.86, 8.61, 9.33], "O62": [8.16, 0.5, 2.21], "O63": [6.96, 7.34, 10.33], "O64": [5.2, 5.21, 2.16], "O65": [3.73, 7.69, 8.8], "O66": [4.67, 6.9, 11.0], "O67": [8.72, 9.48, 4.32], "O68": [11.48, 2.94, 4.62], "O69": [10.67, 6.86, 8.58], "O70": [4.23, 4.42, 11.19], "O71": [2.75, 2.14, 4.15], "O72": [1.81, 4.79, 4.79], "Si73": [9.73, 9.84, 8.59], "Si74": [7.65, 4.94, 8.26], "Si75": [3.2, 3.25, 7.83], "Si76": [4.25, 0.46, 8.34], "Si77": [2.5, 7.51, 7.68], "Si78": [9.95, 6.15, 1.97], "Si79": [5.6, 0.52, 5.74], "Si80": [1.34, 0.57, 1.73], "Si81": [8.29, 3.77, 3.19], "Si82": [4.1, 4.13, 1.69], "Si83": [11.12, 9.65, 0.08], "Si84": [11.67, -0.24, 4.31], "Si85": [7.5, 7.87, 8.85], "Si86": [8.97, 7.92, 4.28], "Si87": [8.39, 1.69, 1.14], "Si88": [1.3, 5.62, 1.9], "Si89": [1.41, 4.88, 6.36], "Zr90": [2.38, 10.02, 6.02], "Zr91": [6.99, 11.2, 9.65], "Zr92": [3.08, 6.81, 4.72], "Zr93": [0.36, 8.09, 3.58], "Zr94": [11.3, 7.53, 6.87], "Zr95": [6.24, 6.6, 3.38], "Zr96": [5.0, 8.76, 10.14], "Zr97": [8.11, 8.26, 0.83], "Zr98": [10.86, 3.55, 8.13], "Zr99": [7.22, 10.44, 3.47], "Zr100": [1.23, 3.14, 3.44], "Zr101": [3.76, 9.4, 2.48], "Zr102": [5.73, 3.96, 5.52], "Zr103": [11.62, 2.78, 11.2], "Zr104": [4.21, 1.22, 3.32], "Zr105": [3.13, 5.95, 10.06], "Zr106": [11.59, 6.54, 10.23], "Zr107": [6.14, 5.48, 0.19], "As108": [10.16, 2.16, 5.12]}}, "gap_in_hse06_ev": 5.63, "gap_in_r2scan_ev": 4.43, "levels": [{"charges": "+1/0", "above_valence_edge_in_hse06_ev": 4.26, "below_conduction_edge_in_hse06_ev": 1.36, "above_valence_edge_in_r2scan_ev": 3.24}, {"charges": "0/−1", "above_valence_edge_in_hse06_ev": 2.22, "below_conduction_edge_in_hse06_ev": 3.41, "above_valence_edge_in_r2scan_ev": 1.45}, {"charges": "+1/−1", "above_valence_edge_in_hse06_ev": 3.24, "below_conduction_edge_in_hse06_ev": 2.39, "above_valence_edge_in_r2scan_ev": 2.34}], "vertical_levels": [{"from_charge": "0", "to_charge": "+1", "above_valence_edge_in_hse06_ev": 1.34, "below_conduction_edge_in_hse06_ev": 4.29}, {"from_charge": "0", "to_charge": "−1", "above_valence_edge_in_hse06_ev": 5.19, "below_conduction_edge_in_hse06_ev": 0.44}, {"from_charge": "−1", "to_charge": "0", "above_valence_edge_in_hse06_ev": 0.19, "below_conduction_edge_in_hse06_ev": 5.44}], "u_by_charge_in_hse06_ev": {"0": -2.05}, "states_in_hse06": [{"charge": "+1", "unpaired_electrons": 0, "lowest_of_the_charges_tried_at_fermi_levels": "below 3.24 eV", "formation_energy_in_r2scan_ev": 3.27, "correction_included_in_hse06_ev": 0.26, "bonds_of_the_added_As": "O at 1.63, O at 1.66, O at 1.69, O at 1.70 Å", "unpaired_electrons_tried_in_either_method": [0], "starts": {"HSE06": 1, "r²SCAN": 9}, "largest_force_ev_per_angstrom": 0.034, "relaxed_positions_of_atoms_that_moved_over_0.15_angstrom": {"O11": [6.74, 9.65, 11.01], "O31": [6.31, 8.76, 8.59], "O63": [7.35, 7.11, 10.4], "O66": [4.87, 6.95, 10.75], "Zr91": [7.07, 11.12, 9.76], "Zr96": [4.81, 8.91, 10.04], "Zr98": [10.91, 3.64, 8.25]}}, {"charge": "0", "unpaired_electrons": 1, "carriers": "on or beside the defect", "formation_energy_in_r2scan_ev": 6.51, "bonds_of_the_added_As": "O at 1.72, O at 1.76, O at 1.76, O at 1.91 Å", "atoms_with_most_spin": [{"atom": "As108", "spin": 0.41}, {"atom": "O60", "spin": 0.24, "from_the_added_atom_angstrom": 1.8, "bonds": "As at 1.76, Zr at 1.98 Å"}, {"atom": "O5", "spin": 0.22, "from_the_added_atom_angstrom": 1.9, "bonds": "Si at 1.61, As at 1.91 Å"}], "unpaired_electrons_tried_in_either_method": [1], "starts": {"HSE06": 1, "r²SCAN": 14}, "largest_force_ev_per_angstrom": 0.032, "relaxed_positions_of_atoms_that_moved_over_0.15_angstrom": {"O4": [7.65, 3.16, 1.6], "O5": [8.88, 2.54, 3.82], "O7": [11.33, 4.56, 10.28], "O25": [3.56, 4.54, 8.81], "O47": [11.7, 2.2, 9.53], "O58": [9.18, 4.25, 8.34], "O60": [10.61, 2.16, 6.96], "O62": [8.0, 0.54, 2.08], "Si81": [8.25, 3.78, 3.02], "Si87": [8.28, 1.73, 1.02], "Zr98": [11.03, 3.59, 8.27], "Zr103": [11.57, 2.83, 11.33], "As108": [10.01, 2.13, 5.31]}}, {"charge": "−1", "unpaired_electrons": 0, "carriers": "on or beside the defect", "lowest_of_the_charges_tried_at_fermi_levels": "above 3.24 eV", "formation_energy_in_r2scan_ev": 7.96, "correction_included_in_hse06_ev": -0.05, "bonds_of_the_added_As": "O at 1.72, O at 1.75, O at 1.79, Zr at 3.19 Å", "unpaired_electrons_tried_in_either_method": [0, 2], "starts": {"HSE06": 1, "r²SCAN": 22}, "largest_force_ev_per_angstrom": 0.037, "relaxed_positions_of_atoms_that_moved_over_0.15_angstrom": {"O2": [2.89, 10.87, 7.76], "O4": [7.75, 3.11, 1.6], "O5": [9.34, 2.72, 3.75], "O6": [6.45, 10.65, 5.34], "O7": [11.26, 4.52, 10.75], "O8": [1.68, 5.82, 0.48], "O9": [10.61, 0.64, 4.8], "O10": [9.65, 6.65, 0.36], "O12": [1.9, 3.65, 7.56], "O13": [2.79, 0.17, 2.06], "O16": [4.71, 2.62, 2.17], "O19": [3.68, 1.96, 8.73], "O20": [-0.05, 5.44, 6.91], "O23": [0.37, 4.31, 2.54], "O25": [3.9, 4.64, 8.81], "O27": [1.99, 6.72, 2.99], "O29": [9.41, 4.93, 2.53], "O32": [1.23, 2.03, 0.66], "O36": [1.61, 6.61, 9.08], "O43": [0.84, 11.02, 5.4], "O44": [7.45, 1.32, 10.71], "O46": [0.56, 1.1, 3.01], "O47": [11.2, 2.34, 8.88], "O49": [2.74, 4.39, 2.36], "O50": [7.19, 4.35, 3.91], "O55": [7.08, 4.73, 9.63], "O57": [9.81, 1.8, 0.62], "O58": [9.22, 4.51, 8.06], "O60": [9.29, 2.25, 6.34], "O62": [7.98, 0.54, 2.14], "O68": [12.03, 3.14, 5.75], "O69": [10.76, 6.91, 8.69], "O72": [2.0, 4.85, 4.93], "Si75": [3.47, 3.38, 7.92], "Si80": [1.32, 0.7, 1.55], "Si81": [8.37, 3.77, 2.97], "Si84": [11.8, -0.22, 4.17], "Si87": [8.24, 1.64, 0.99], "Si88": [1.42, 5.47, 2.05], "Si89": [1.38, 4.76, 6.46], "Zr91": [6.9, 11.12, 9.53], "Zr98": [10.63, 3.35, 7.32], "Zr100": [1.11, 3.17, 3.97], "Zr103": [11.38, 2.63, 10.8], "As108": [9.03, 1.37, 4.89]}}]}